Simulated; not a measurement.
{"formula": "Sc2Zr4Ti", "space_group": "R3m", "property": "a calculation that gave no result", "of": {"calculation": "magnetocrystalline anisotropy", "settings": {"functional": "r2SCAN", "self-consistent": false}}, "method": {"name": "magnetocrystalline anisotropy, for the crystal as relaxed in r²SCAN", "program": "dft"}, "caution": "The crystal's structure or ground state is in some doubt; see the notes after the results.", "structure": {"cell": {"a": 3.22, "c": 53.632}, "sites": [["Sc", "3a", 0, 0, 0], ["Sc", "3a", 0, 0, 0.0974], ["Zr", "3a", 0, 0, 0.1947], ["Zr", "3a", 0, 0, 0.2826], ["Zr", "3a", 0, 0, 0.7158], ["Zr", "3a", 0, 0, 0.813], ["Ti", "3a", 0, 0, 0.9056]], "relaxed_in": "r²SCAN", "starting_structure": "a calculated one from the Alexandria database"}, "ground_state": {"method": "r²SCAN", "program": "dft", "energy_above_hull_meV_per_atom": 75, "magnetic_order": "ferromagnetic", "kind_of_order_is_decided_in_this_method": false}, "notes_on_the_results": {"notes": ["The anisotropy is not settled, since the spins' response to spin–orbit coupling could not be solved.", "The remaining notes are on the crystal's structure and ground state.", "The magnetic order is undecided, since the lowest states are too close to rank with confidence. DFT often gives a metal weak moments that the real one lacks, so this one's may not be real."]}, "run_times": {"this_calculation": ["r²SCAN single point with force-theorem magnetic anisotropy, stopped by an error (7 atoms, 289 k-points, spin-polarised): 38 s on 16 vCPUs (AMD EPYC)."]}}